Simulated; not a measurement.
{"formula": "Sr2CaMoO6", "space_group": "P2_1/c", "property": "point defect", "of": {"defect": "O vacancy", "site": ["O", "4e", 0.3644, 0.2322, 0.0475]}, "method": {"name": "HSE06 supercell at one k-point, with the atoms held where r²SCAN left them after a search in PBEsol, and corrected for its size", "program": "VASP 6.6.1, with our DFT code for the band gap and the permittivities, and pydefect 0.10.1 for the correction", "known_error": "Seven anion vacancies' levels were 0.5 eV from measured ones on average."}, "notes": ["In such a compound of Mo, HSE06's gap may be too wide as well as too narrow, and the levels' depths err with it.", "The remaining notes are on the crystal's structure and ground state.", "The gap in r²SCAN is typically 20 to 30% too narrow, by our tests."], "caution": "Some of these results are doubtful; see the notes after them.", "structure": {"cell": {"a": 5.749, "b": 5.871, "c": 9.979, "beta": 124.98}, "sites": [["Sr", "4e", 0.2583, 0.044, 0.7486], ["Ca", "2a", 0, 0, 0], ["Mo", "2d", 0.5, 0, 0.5], ["O", "4e", 0.191, 0.0268, 0.2733], ["O", "4e", 0.2714, 0.687, 0.04], ["O", "4e", 0.3644, 0.2322, 0.0475]], "relaxed_in": "r²SCAN", "starting_structure": "a measured one from the Crystallography Open Database"}, "values": {"host_band_gap_eV": 3.78, "stable_charges": [2, 1, 0], "further_charges_may_be_stable": true, "transition_levels": [{"charges": "+2/+1", "above_valence_band_eV": 3.18, "below_conduction_band_eV": 0.6}, {"charges": "+1/0", "above_valence_band_eV": null, "below_conduction_band_eV": null}]}, "ground_state": {"method": "r²SCAN", "program": "our DFT code", "energy_above_hull_meV_per_atom": 0, "magnetic_order": "none"}, "notes_on_the_results": {"notes": ["Charges from +2 to 0 were calculated, in a supercell of 80 atoms whose images lie 11.5 Å apart. There, at one mean-value k-point, away from Γ, VASP relaxed eight defect structures with PBEsol, and then, with r²SCAN, the best at each charge that the defect held. A relaxation stops, often at its first step in the second functional, once it is predicted to gain under 4 meV more in the first or 8 meV in the second, and that gain is counted. One that runs out of steps may have up to 50 meV left. The size correction (after Kumagai and Oba) uses a static permittivity of 21 to 25 by axis. Of three sites it is on the one that is lowest at a charge of +2, by 0.00 and 0.07 eV in PBEsol. Its other charges were started only there, and on another site its levels may differ.", "VASP then ran HSE06 on two of the defect's structures and on the perfect cell, with the atoms held. Those are the states that were stable in r²SCAN or might become so, and the hybrid hasn't tested any other charge. The valence-band top is the perfect cell's highest level, moved by r²SCAN's step from its k-point to the true top, and the gap of 3.8 eV is HSE06's by our DFT code.", "As the Fermi level rises through the gap, the defect's charge goes from +2 to +1, then 0. (+2/+1) lies 3.18 eV above the valence-band top and 0.60 eV below the conduction-band bottom. (+1/0) isn't settled: at a charge of 0, a further electron may well be held like the one before it, but this method can't show by how much. It isn't known whether the defect can turn negative.", "Counting from the valence-band top, the study from r²SCAN's energies, in the same gap, has (+2/+1) at 2.65 eV; (+1/0) not settled. That study's energy at a charge of +1 isn't plain r²SCAN's, whose self-interaction tends to spread a carrier. The trapped electron's energy is taken from its orbital, as calculated in the same structure without that carrier.", "At a charge of +2, its nearest Mo (at first 1.93 Å away) moves about 0.25 Å outwards, and its nearest Ca (at first 2.31 Å away) moves about 0.05 Å outwards. At a charge of +1, with one unpaired electron and 84% of the atoms' spin on one Mo, its nearest Mo (at first 1.93 Å away) moves about 0.3 Å outwards, and its nearest Ca (at first 2.31 Å away) moves about 0.05 Å outwards.", "With self-interaction taken out, the study in r²SCAN traps an electron 1.13 eV from the conduction-band bottom, at a charge of +1. Methods can differ by half an eV or more on such a carrier, even on one structure."]}, "run_times": {"this_property": ["Our DFT code, r²SCAN single point (20 atoms, 36 k-points): 19 s on 4 vCPUs (AMD EPYC).", "Our DFT code, HSE06 single point with band energies (20 atoms, 36 k-points, bands at 6 k-points): 3.0 min on 16 vCPUs (AMD EPYC).", "Our DFT code, r²SCAN single point with band energies (20 atoms, 64 k-points, bands at 4 k-points): 29 s on 4 vCPUs (AMD EPYC).", "Our DFT code, r²SCAN DFPT Γ-point phonons, permittivity and Born charges with their ground state (20 atoms, 60 k-points, further k-points of its own for the field's response): 63 s on 16 vCPUs (AMD EPYC).", "pydefect, finite-size charge corrections, 11 runs: 2 s each on 4 vCPUs (Intel Xeon), summing to 22 s.", "Its runs, timed or not, include those on the perfect crystal, and the semilocal search for the defect's structures."]}}